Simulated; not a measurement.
{"formula": "SrCu2(BO3)2", "space_group": "I4/mcm", "property": "Raman spectrum", "method": {"name": "harmonic modes at Γ, from force constants by displacements in r²SCAN, and Raman tensors by perturbation theory in PBEsol, with Placzek's formula for a powder's areas at 532 nm and 300 K, off resonance", "program": "The DFT code, with our own scripts for the modes, their symmetries and their areas", "known_error": "In our tests on 11 magnets with a gap, ten of them with a U, half of 62 measured Raman lines were met within 1.2%, and nine in ten within 3.8%; none of those crystals had an imaginary mode at Γ."}, "notes": ["Strongest means of largest area. Widths aren't calculated, and a narrow line may stand taller.", "At third order the DFT code takes a magnet only in a GGA without a U, whose gap is usually far too narrow, and the response may then be several times too large. So the lines' areas, the permittivity and any longitudinal frequency are unsettled, and nothing that rests on them counts as a value.", "Only a few kinds of bond are examined in naming a mode's motion, so it may also stretch others.", "The magnetic order has less symmetry than the atoms, and the modes are averaged over its domains, so any splitting that it causes is left out.", "Scattering by magnons is left out.", "The remaining notes are on the crystal's structure and ground state.", "A non-collinear magnetic order, of which none was calculated, may be lower.", "r²SCAN can choose the wrong magnetic order, or give one to a crystal that really has none."], "caution": "Some of these results are doubtful; see the notes after them.", "structure": {"cell": {"a": 9.018, "c": 6.652}, "sites": [["Sr", "4a", 0, 0, 0.25], ["Cu", "8h", 0.1146, 0.6146, 0], ["B", "8h", 0.2959, 0.7959, 0], ["O", "8h", 0.4026, 0.9026, 0], ["O", "16k", 0.1461, 0.8276, 0]], "relaxed_in": "r²SCAN", "starting_structure": "a measured one from the Crystallography Open Database"}, "values": {"lines_allowed_by_symmetry": 21, "strongest_line_cm-1": null, "strongest_line_percent_of_area": null, "strongest_line_efficiency_1e-9_per_cm_per_sr": null, "total_efficiency_1e-9_per_cm_per_sr": null, "lines": [{"frequency_cm-1": 76, "symmetry": "Eg", "area_percent_of_strongest": null, "kinetic_energy_and_motion": "Sr 41%, O 37%, Cu 16%"}, {"frequency_cm-1": 95, "symmetry": "Eg", "area_percent_of_strongest": null, "kinetic_energy_and_motion": "O 63%, Sr 28%"}, {"frequency_cm-1": 114, "symmetry": "Eg", "area_percent_of_strongest": null, "kinetic_energy_and_motion": "Cu 62%, Sr 29%"}, {"frequency_cm-1": 116, "symmetry": "B1g", "area_percent_of_strongest": null, "kinetic_energy_and_motion": "Cu 55%, O 36%"}, {"frequency_cm-1": 158, "symmetry": "Eg", "area_percent_of_strongest": null, "kinetic_energy_and_motion": "O 96%; turns BO₃ groups"}, {"frequency_cm-1": 192, "symmetry": "A1g", "area_percent_of_strongest": null, "kinetic_energy_and_motion": "Cu 55%, O 37%"}, {"frequency_cm-1": 228, "symmetry": "Eg", "area_percent_of_strongest": null, "kinetic_energy_and_motion": "O 73%"}, {"frequency_cm-1": 312, "symmetry": "B2g", "area_percent_of_strongest": null, "kinetic_energy_and_motion": "Cu 79%, O 19%"}, {"frequency_cm-1": 318, "symmetry": "B1g", "area_percent_of_strongest": null, "kinetic_energy_and_motion": "O 46%, Cu 38%, B 16%"}, {"frequency_cm-1": 377, "symmetry": "B1g", "area_percent_of_strongest": null, "kinetic_energy_and_motion": "O 95%; turns BO₃ groups"}, {"frequency_cm-1": 442, "symmetry": "B2g", "area_percent_of_strongest": null, "kinetic_energy_and_motion": "O 66%, Cu 18%, B 16%; shifts BO₃ groups"}, {"frequency_cm-1": 477, "symmetry": "A1g", "area_percent_of_strongest": null, "kinetic_energy_and_motion": "O 50%, Cu 44%; stretches Cu–O"}, {"frequency_cm-1": 664, "symmetry": "B1g", "area_percent_of_strongest": null, "kinetic_energy_and_motion": "O 95%; bends BO₃ groups"}, {"frequency_cm-1": 689, "symmetry": "B2g", "area_percent_of_strongest": null, "kinetic_energy_and_motion": "O 89%; bends BO₃ groups"}, {"frequency_cm-1": 694, "symmetry": "A1g", "area_percent_of_strongest": null, "kinetic_energy_and_motion": "O 86%; bends BO₃ groups"}, {"frequency_cm-1": 707, "symmetry": "Eg", "area_percent_of_strongest": null, "kinetic_energy_and_motion": "B 78%, O 22%; bends BO₃ groups"}, {"frequency_cm-1": 960, "symmetry": "A1g", "area_percent_of_strongest": null, "kinetic_energy_and_motion": "O 99%; stretches B–O symmetrically"}, {"frequency_cm-1": 960, "symmetry": "B2g", "area_percent_of_strongest": null, "kinetic_energy_and_motion": "O 97%; stretches B–O symmetrically"}, {"frequency_cm-1": 1200, "symmetry": "B1g", "area_percent_of_strongest": null, "kinetic_energy_and_motion": "B 72%, O 28%; stretches B–O antisymmetrically"}, {"frequency_cm-1": 1358, "symmetry": "A1g", "area_percent_of_strongest": null, "kinetic_energy_and_motion": "B 71%, O 28%; stretches B–O antisymmetrically"}, {"frequency_cm-1": 1388, "symmetry": "B2g", "area_percent_of_strongest": null, "kinetic_energy_and_motion": "B 72%, O 28%; stretches B–O antisymmetrically"}], "optical_modes_by_where_symmetry_allows_them": {"Raman": "5A1g + 5B1g + 5B2g + 6Eg", "infrared": "4A2u + 10Eu", "neither Raman nor infrared": "A1u + 6A2g + 4B1u + B2u"}, "mean_electronic_permittivity_in_PBEsol": null}, "ground_state": {"method": "r²SCAN", "program": "dft", "energy_above_hull_meV_per_atom": 35, "magnetic_order": "antiferromagnetic"}, "notes_on_the_results": {"notes": ["By the unsettled areas, the line of largest area, at 192 cm⁻¹ and of symmetry A1g, has an efficiency of 3455 × 10⁻⁹ per cm and steradian, and 30% of the area of all the lines. Together, they have 11482 × 10⁻⁹ per cm and steradian.", "In the vibration at 192 cm⁻¹, with the largest move of an atom taken as 0.1 Å, the first-order changes of length include 0.00 to +0.02 Å for Cu–O (1.92 to 1.94 Å long, and changing most at 1.92).", "For the three strongest lines by the unsettled areas, the sites with at least 15% of the kinetic energy are: Cu (55%) and O2 (27%) in the A1g line at 192 cm⁻¹; O2 (61%) and O1 (36%) in the B2g line at 960 cm⁻¹; Cu (79%) and O2 (18%) in the B2g line at 312 cm⁻¹. An element's sites are numbered in the structure's order.", "With a least direct gap of only 0.69 eV in PBEsol, the Raman strengths are rough, and in our test a gap of 1.2 eV gave ZnO the wrong strongest line. They grow fast as a gap narrows, so any error in the gap shows in them, and a laser of 2.33 eV that is near the real gap, or above it, gives other strengths, by resonance.", "An imaginary frequency means that in r²SCAN the crystal would distort along that vibration. Moving the atoms along the vibration at 24i cm⁻¹ would lower the space group to I-42m.", "An imaginary mode, B1u at 24i cm⁻¹, isn't Raman-active, and so isn't among the lines.", "Its harmonic spectrum, by frozen waves, has a mode of 25i cm⁻¹ at Γ, so the crystal may distort at 0 K, and all of this is for the undistorted structure.", "The remaining notes are on the crystal's structure and ground state.", "Without a U, the gap in r²SCAN of a compound with moments on an open d shell can be several times too narrow."]}, "run_times": {"this_property": ["r²SCAN finite-difference Γ-point phonons with their ground state (22 atoms, 72 k-points, spin-polarised): 31 min on 16 vCPUs (AMD EPYC).", "PBEsol single point, 2 runs (22 atoms, 32 k-points, spin-polarised): 18 to 19 s each on 4 vCPUs (Intel Xeon).", "PBEsol single point (22 atoms, 144 k-points, spin-polarised): 17 s on 16 vCPUs (Intel Xeon).", "PBEsol DFPT Raman tensors and χ⁽²⁾ with their ground state (22 atoms, 4×4×4 k-mesh, 6×6×6 k-mesh for the field's response in a reduced basis, spin-polarised): 47 min on 16 vCPUs (Intel Xeon).", "PBEsol single point with band energies, 3 runs (22 atoms, 144 k-points, spin-polarised): from 25 s (bands at 51 k-points) to 49 s (bands at 91 k-points) on 16 vCPUs (Intel Xeon), summing to 99 s.", "Together these used 21 vCPU-hours."]}}